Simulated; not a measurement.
{"formula": "Rb2HgPdF6", "space_group": "Fm-3m", "property": "refractive index and optical absorption", "method": {"name": "r²SCAN by independent particles, moved to HSE06's gap, without excitons, local fields, phonons or spin–orbit coupling", "program": "dft", "known_error": "We have no test on magnets, and in our tests on 54 other crystals with direct gaps over 1.2 eV, it missed the refractive index measured below the gap by 3% on average."}, "notes": ["Spin–orbit coupling, which is left out, may change the gap and this spectrum.", "The onsets share the error of HSE06's gap. In our one test on a magnet of a 4d or 5d metal HSE06's gap was about 2 eV wider than the measured one, and in 44 magnetic insulators of 3d metals it missed by 0.7 eV on average.", "The remaining notes are on the crystal's structure and ground state.", "r²SCAN can choose the wrong magnetic order, or give one to a crystal that really has none."], "caution": "Some of these results are doubtful; see the notes after them.", "structure": {"cell": {"a": 8.848}, "sites": [["Rb", "8c", 0.25, 0.25, 0.25], ["Hg", "4a", 0, 0, 0], ["Pd", "4b", 0.5, 0.5, 0.5], ["F", "24e", 0.257, 0, 0]], "relaxed_in": "r²SCAN", "starting_structure": "a calculated one from the Materials Project"}, "values": {"refractive_index_at_long_wavelengths": 1.74, "electronic_permittivity": 3.04, "refractive_index_at_589_nm": 1.83, "abbe_number": null, "onset_of_direct_absorption_at_1_per_μm_eV": 2.91, "onset_above_band_gap_eV": 0.51, "onset_of_direct_absorption_at_10_per_μm_eV": 3.25, "direct_absorption_at_589_nm_per_μm": 0, "efficiency_of_an_ideal_solar_cell_0.5_μm_thick_by_direct_absorption_percent": 4.6}, "ground_state": {"method": "r²SCAN", "program": "dft", "energy_above_hull_meV_per_atom": 18, "magnetic_order": "antiferromagnetic"}, "notes_on_the_results": {"notes": ["Every transition is moved up by 1.55 eV, which makes the least direct gap 2.72 eV, as in HSE06. The band gap in HSE06 is 2.40 eV, and without phonons nothing is absorbed between the two.", "The transition across r²SCAN's least direct gap is forbidden or nearly so: its Kane energy 2|p|²/m is under 0.01 eV. The first transition at that point whose mean Kane energy is 1 eV or more lies 0.88 eV higher.", "Some polarisation reaches 1 per μm at 2.89 eV, and at 3.04 eV all of them do, a spread of 0.15 eV.", "Up to 10 eV, the mean ε₂, smoothed by 0.1 eV, has peaks of 4.1 at 3.7 eV, 3.6 at 5.5 eV, 1.3 at 6.4 eV and 1.3 at 8.0 eV.", "The mean index rises by 0.1034 from 656 to 486 nm, for an Abbe number of 8.1, which doesn't count, since the crystal absorbs at or near those wavelengths.", "Sunlight (AM1.5G) offers 7.5 mA/cm² above the band gap of 2.40 eV, of which a film 500 nm thick on a mirror, with no reflection at its front, absorbs 2.4 by direct transitions. With only the radiative loss of a perfect absorber with that gap, a film's efficiency would be 4.6%. With so indirect a gap a real film also absorbs with a phonon's help, as silicon does, and could be far more efficient. That is as uncertain as the absorption near the edge.", "The shift exceeds the gap that it corrects, so the strength of the absorption near the edge is uncertain. Where that absorption is strong, the index is uncertain too, even at long wavelengths. In a magnet one shift for all transitions is crude, and those within an ion's own shell, which colour many such crystals, are missing. Its magnetic order, with its orbitals, has less symmetry than the given structure, and so adds to any difference between polarisations. Domains, or warmth, would average that part out. If p, d or f levels of Hg form a band edge, spin–orbit coupling mixes them, which can brighten a weak or forbidden transition, though not one that parity forbids, and can shrink the spread between polarisations.", "The order of its spins splits polarisations that the given structure makes alike, so the spread of the onsets is unsure, and the birefringence may owe something to that order.", "The remaining notes are on the crystal's structure and ground state.", "In its magnetic order, a distortion strains the crystal by up to 0.4%, which is averaged out in the structure that is given.", "Without a U, the gap in r²SCAN of a compound with moments on an open d shell can be several times too narrow."]}, "run_times": {"this_property": ["HSE06 single point with band energies (20 atoms, 32 k-points, bands at 1 k-point, spin-polarised): 44 s on 16 vCPUs (Intel Xeon).", "r²SCAN single point with independent-particle optics (20 atoms, 108 k-points, 178 bands, k·p interpolation between the k-points, spin-polarised): 99 s on 16 vCPUs (Intel Xeon).", "r²SCAN single point with independent-particle optics (20 atoms, 108 k-points, 1 k-point for the optics, 38 empty bands, spin-polarised): 19 s on 16 vCPUs (Intel Xeon).", "Together these used 43 vCPU-minutes."]}}